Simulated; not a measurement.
{"formula": "Nb11W5", "space_group": "Pm-3m", "property": "electric field gradients and quadrupole couplings", "method": {"name": "r²SCAN", "program": "dft", "known_error": "In our tests on 74 crystals, 83 quadrupole couplings of various elements lay typically 10% from the measured ones, and within 25% four times in five, though small ones can be far off."}, "notes": ["Spin–orbit coupling is left out, which can move the gradients at and beside W. In our tests it moved some heavy elements' by next to nothing, and Bi's in Bi₂Se₃ by over half."], "caution": "Some of these results are doubtful; see the notes after them.", "structure": {"cell": {"a": 6.508}, "sites": [["Nb", "3c", 0, 0.5, 0.5], ["Nb", "8g", 0.2483, 0.2483, 0.2483], ["W", "1a", 0, 0, 0], ["W", "1b", 0.5, 0.5, 0.5], ["W", "3d", 0.5, 0, 0]], "relaxed_in": "r²SCAN", "starting_structure": "a calculated one from the Open Quantum Materials Database"}, "values": {"sites": null}, "ground_state": {"method": "r²SCAN", "program": "dft", "energy_above_hull_meV_per_atom": 18, "magnetic_order": "none"}, "notes_on_the_results": {"notes": ["The gradients are for atoms at rest. Vzz is the tensor's principal value of largest size, in 10²¹ V/m², and η its asymmetry. C_Q is the size of eQVzz/h, for ⁹³Nb, which has spin 9/2 and Q = −320 mb (Stone, IAEA, INDC(NDS)-0833, 2021). A site's number counts its element's sites in the structure's order. None is given as a value, since a gradient at Nb didn't settle.", "The gradient at Nb1 didn't settle, since its Vzz of about −0.09 changes by 0.06 on a coarser mesh of k-points.", "At Nb2, Vzz = −1.97 along ⟨111⟩ (towards a neighbouring W) and η = 0, so ⁹³Nb has C_Q = 15.2 MHz and its highest NQR line at 2.53 MHz.", "By Löwdin's projections, Nb2's d orbitals hold 4.36 electrons, and dxy + dx²−y² − (dxz + dyz)/2 − dz² is +0.01, with z along the axis of Vzz. These counts move charge from anions to cations, so they compare only between sites with like neighbours, and to about 0.03 electron. A positive imbalance makes Vzz more positive, but uneven p orbitals, which aren't counted, often outweigh it.", "Vzz at other sites: W1 0 by symmetry, W2 0 by symmetry, W3 +2.16.", "At another element's site that isn't called unsure, a coarser mesh of k-points may change the gradient by up to a quarter, or by 0.04 × 10²¹ V/m² where it is small."]}, "run_times": {"this_property": ["r²SCAN single point with electric field gradients, 2 runs (16 atoms): 17 s (500 k-points) and 20 s (686 k-points) on 4 vCPUs (AMD EPYC).", "r²SCAN single point (16 atoms, 500 k-points): 25 s on 4 vCPUs (AMD EPYC).", "Together these used 4.1 vCPU-minutes."]}}